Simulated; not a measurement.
{"formula": "ZnSnP2", "space_group": "I-42d", "property": "lattice thermal conductivity", "of": {"temperature_K": 300}, "method": {"name": "the phonons' Boltzmann equation with three-phonon, four-phonon and isotope scattering, and wave-like tunnelling between branches, on forces from r²SCAN", "program": "The DFT code, phono3py 4.13 and FourPhonon 1.3, with our own scripts for the force constants", "known_error": "In our test of r²SCAN near 300 K on 44 crystals that are bonded in three dimensions, it lay typically 13% above single crystals' measured values and 50% above polycrystals', and one in ten was off by a factor of 2."}, "notes": ["The crystal is taken as perfectly ordered, and any mixing of its elements on one kind of site, as in a solid solution, would usually lower the conductivity, and greatly if their masses differ widely.", "The conductivity is a mean over directions, for the perfect lattice as it is at 0 K, whether or not that survives to this temperature.", "The force constants were fitted to the forces in 140 randomly displaced supercells, with Born charges found by perturbation theory with r²SCAN.", "The strongest bonds set the cubic forces' share, which says little of a loosely held atom.", "The carriers' medians are weighted by the heat that each mode carries, and that of the free path needn't be the product of the other two. These medians follow whichever modes still carry the heat, so more scattering can raise them.", "Branches are counted from the lowest at each wavevector.", "The phonons' mesh has 1,210 wavevectors, and a listed mode's share of the heat is that of all its equivalent wavevectors together. The modes nearest Γ also stand for the longer waves that the mesh misses, so their shares, and those of the lowest frequencies, depend on the mesh.", "The grains' walls are taken to scatter every phonon.", "Wavevectors q are in the reciprocal axes of the conventional cell.", "The values leave out spin–orbit coupling.", "The remaining notes are on the crystal's structure and ground state.", "The gap in r²SCAN is typically 20 to 30% too narrow, by our tests."], "structure": {"cell": {"a": 5.651, "c": 11.324}, "sites": [["Zn", "4a", 0, 0, 0], ["Sn", "4b", 0, 0, 0.5], ["P", "8d", 0.2283, 0.25, 0.125]], "relaxed_in": "r²SCAN", "starting_structure": "a calculated one from the Materials Project"}, "values": {"conductivity_W_per_m_K": 38, "conductivity_by_axis_W_per_m_K": {"a": 38, "b": 38, "c": 39}, "isotopically_pure_conductivity_W_per_m_K": 44, "conductivity_in_100_nm_grains_W_per_m_K": 11, "lattice_thermal_diffusivity_mm2_per_s": 23, "isochoric_heat_capacity_MJ_per_m3_K": 1.64, "heat_carriers": {"median_free_path_nm": 420, "median_speed_km_per_s": 2.7, "median_lifetime_ps": 150, "percent_of_heat_capacity_that_carries_half_the_heat": 1.2}, "frequency_below_which_heat_is_carried_cm-1": {"50%": 52, "90%": 102}, "percent_of_heat_by_frequency_cm-1": {"0 to 20": 5, "20 to 40": 26, "40 to 60": 32, "60 to 80": 20, "80 to 100": 6, "100 to 120": 7, "over 120": 4}, "percent_of_heat_by_branch": {"1": 31, "2": 27, "3": 24, "4": 2, "5": 1, "6": 3, "7 to 24": 12}, "modes_that_carry_the_most_heat": [{"branch": 3, "at": "q = (1/11, 0, 0)", "equivalent_wavevectors": 4, "frequency_cm-1": 27, "speed_km_per_s": 4.9, "lifetime_ps": 660, "percent_of_heat": 5.5}, {"branch": 3, "at": "q = (1/11, 0, 1/5)", "equivalent_wavevectors": 8, "frequency_cm-1": 43, "speed_km_per_s": 5.2, "lifetime_ps": 200, "percent_of_heat": 3.5}, {"branch": 1, "at": "q = (1/11, 0, 1/5)", "equivalent_wavevectors": 8, "frequency_cm-1": 20, "speed_km_per_s": 2.5, "lifetime_ps": 640, "percent_of_heat": 2.5}, {"branch": 3, "at": "q = (1/11, 1/11, 1/5)", "equivalent_wavevectors": 8, "frequency_cm-1": 55, "speed_km_per_s": 5.4, "lifetime_ps": 150, "percent_of_heat": 2.4}, {"branch": 3, "at": "q = (0, 0, 1/5)", "equivalent_wavevectors": 2, "frequency_cm-1": 30, "speed_km_per_s": 5.0, "lifetime_ps": 440, "percent_of_heat": 2.2}, {"branch": 1, "at": "q = (1/11, 0, 0)", "equivalent_wavevectors": 4, "frequency_cm-1": 18, "speed_km_per_s": 3.3, "lifetime_ps": 560, "percent_of_heat": 2.1}, {"branch": 3, "at": "q = (1/11, 1/11, 0)", "equivalent_wavevectors": 4, "frequency_cm-1": 41, "speed_km_per_s": 5.2, "lifetime_ps": 210, "percent_of_heat": 1.7}, {"branch": 1, "at": "q = (1/11, 1/11, 1/5)", "equivalent_wavevectors": 8, "frequency_cm-1": 26, "speed_km_per_s": 2.6, "lifetime_ps": 400, "percent_of_heat": 1.6}], "heat_capacity_weighted_anharmonic_linewidth_percent_of_frequency": 0.36, "cubic_forces_at_classical_thermal_displacements_percent_of_harmonic": 17, "four_phonon_percent_of_heat_carrying_phonons_scattering": 14, "tunnelling_percent_of_conductivity": 0}, "measured": ["Measured: thermal conductivity 4.2 W/(m K) (polycrystal, 300 K, flash thermal diffusivity)."], "ground_state": {"method": "r²SCAN", "program": "dft", "energy_above_hull_meV_per_atom": 0, "magnetic_order": "none"}, "notes_on_the_results": {"notes": ["The conductivity would be 18% higher without four-phonon scattering, and 1% lower in the relaxation-time approximation.", "Our own correction for the longest sound waves, which phono3py's mesh samples poorly, gives 11% of the conductivity.", "A separate calculation of its harmonic spectrum, by frozen waves, found no imaginary mode at its own wavevectors."]}, "run_times": {"this_property": ["Drawing of randomly displaced supercells: 1 s on 4 vCPUs (AMD EPYC).", "r²SCAN single point, 54 runs: from 10 s (40 atoms, 9 k-points) to 26 s (40 atoms, 16 k-points) on 16 vCPUs, summing to 12 min.", "r²SCAN single point, 90 runs: from 11 s (24 atoms, 12 k-points) to 44 s (40 atoms, 6 k-points) on 4 vCPUs (AMD EPYC), summing to 35 min.", "r²SCAN DFPT permittivity and Born charges with their ground state, 2 runs (8 atoms): 1.8 min (147 k-points, 256-point k-mesh for the field's response in a reduced basis) and 11 min (600 k-points, 1,152-point k-mesh for the field's response in a reduced basis) on 16 vCPUs.", "phono3py and FourPhonon, phonon Boltzmann transport with three-phonon scattering and randomly sampled four-phonon processes, after a fit of force constants to given forces (8 atoms, 1,210 three-phonon q-points): 4.0 min on 16 vCPUs (AMD EPYC).", "Together these used 10 vCPU-hours."]}}